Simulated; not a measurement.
{"formula": "Sr2ZnN2", "space_group": "I4/mmm", "property": "point defect", "of": {"defect": "Sr on Zn's site"}, "method": {"name": "HSE06 supercell at one k-point, with the atoms held where r²SCAN left them after a search in PBEsol, and corrected for its size", "program": "VASP 6.6.1, with our DFT code for the band gap and the permittivities, and pydefect 0.10.1 for the correction", "known_error": "This sort of defect wasn't checked systematically, but donors' levels deeper than 0.1 eV were 0.3 eV from measured ones on average, and anion vacancies' 0.5 eV."}, "notes": ["Charges from +2 to −2 were calculated, in a supercell of 60 atoms whose images lie 10.9 Å apart. There, at one mean-value k-point, away from Γ, VASP relaxed twelve defect structures with PBEsol, and then, with r²SCAN, the best at each charge that the defect held. A relaxation stops, often at its first step in the second functional, once it is predicted to gain under 4 meV more in the first or 8 meV in the second, and that gain is counted. One that runs out of steps may have up to 50 meV left. The size correction (after Kumagai and Oba) uses a static permittivity of 15.4.", "An electron that might trap itself beside it wasn't sought. Only the nearest neighbours are listed, so longer bonds may be left out.", "The remaining notes are on the crystal's structure and ground state.", "The gap in r²SCAN is typically 20 to 30% too narrow, by our tests."], "structure": {"cell": {"a": 3.853, "c": 12.773}, "sites": [["Sr", "4e", 0, 0, 0.3415], ["Zn", "2a", 0, 0, 0], ["N", "4e", 0, 0, 0.1425]], "relaxed_in": "r²SCAN", "starting_structure": "a measured one from the Crystallography Open Database"}, "values": {"host_band_gap_eV": 1.67, "stable_charges": [1, 0], "transition_levels": [{"charges": "+1/0", "above_valence_band_eV": 0.38, "below_conduction_band_eV": 1.29}]}, "ground_state": {"method": "r²SCAN", "program": "our DFT code", "energy_above_hull_meV_per_atom": 0, "magnetic_order": "none"}, "notes_on_the_results": {"notes": ["VASP then ran HSE06 on four of the defect's structures and on the perfect cell, with the atoms held. Those are the states that were stable in r²SCAN or might become so, and the hybrid hasn't tested any other charge. The valence-band top is the perfect cell's highest level, moved by r²SCAN's step from its k-point to the true top, and the gap of 1.7 eV is HSE06's by our DFT code.", "As the Fermi level rises through the gap, the defect's charge goes from +1 to 0. (+1/0) lies 0.38 eV above the valence-band top and 1.29 eV below the conduction-band bottom. No negative state was found to be stable in the gap (though the crossing (0/−1) lies only 0.12 eV inside the conduction band).", "Counting from the valence-band top, the study from r²SCAN's energies, in the same gap, has (+1/0) at 0.55 eV.", "At a charge of 0, it has 2 N at 2.29 Å, where Zn had 2 N at 1.82 Å, and lies 0.9 Å off the site. At a charge of +1, with one unpaired electron and 82% of the atoms' spin on two N, it has 2 N at 2.23 Å, where Zn had 2 N at 1.82 Å, and lies 0.8 Å off the site."]}, "run_times": {"this_property": ["Our DFT code, r²SCAN single point (5 atoms, 100 k-points): 5 s on 4 vCPUs (AMD EPYC).", "Our DFT code, HSE06 single point with band energies (5 atoms, 147 k-points, bands at 3 k-points): 39 s on 16 vCPUs (AMD EPYC).", "Our DFT code, r²SCAN single point with band energies (5 atoms, 243 k-points, bands at 4 k-points): 7 s on 4 vCPUs (AMD EPYC).", "Our DFT code, r²SCAN DFPT Γ-point phonons, permittivity and Born charges with their ground state (5 atoms, 243 k-points, further k-points of its own for the field's response): 18 s on 16 vCPUs (AMD EPYC).", "pydefect, finite-size charge corrections, 18 runs: 2 to 4 s each on 4 vCPUs, summing to 50 s.", "Its runs, timed or not, include those on the perfect crystal, and the semilocal search for the defect's structures."]}}